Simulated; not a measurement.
{"material": "amorphous SiO₂/largely crystalline HfO₂ with an oxide layer of 50% Sc and 50% Te", "family": "dipole layers between amorphous silica and largely crystalline hafnia", "design": {"dopant": "Sc", "codopant": "Te", "share": 50}, "added_cations_1e14_per_cm2": {"Sc": 3.63, "Te": 3.63}, "method": "Learned potentials made this structure. NEP89 quenched the two films, and PET-MAD relaxed them, and then, with every mass set to 25 u, melted the middle of the stack at 5000 K, held it at 3200 K for 4.5 ps, cooled it to 1400 K in 9 ps and then to 100 K, and relaxed it. r²SCAN at 500 eV (PAW, Γ point, dipole correction) then relaxed it for up to 12 steps, towards 0.12 eV/Å. Atoms tagged 0 stayed where the potentials put them, and those tagged 2 moved as one body. The undoped stacks' and crystalline oxides' values were calculated beforehand in the DFT code, with the same PAW files. A threshold shift is the vacuum step of a blank, which is the same stack with a layer of HfO₂, less this stack's.", "check_against_measurements": "This method missed its check: for six elements, differences between mean shifts were 0.32 V off, where 0.25 was allowed and predicting no change gives 0.44. That supports a large change's direction, and not its size. The other quantities are unchecked. Measured with Sc alone, in other stacks: −0.05 V for a whole film of its oxide, with fixed charge taken out (Adachi et al., ECS Transactions 11(4), 157, 2007). No measured shift was compared for Te.", "limits": "There is no silicon channel, gate metal or fixed charge, and the layer was put at the interface by hand. The potentials have no explicit long-range electrostatics. PET-MAD's energies favour large dipoles more than r²SCAN's do, so it probably exaggerates differences between layers. The slab's free faces can set its gap. The melt's height is fixed by an assumed volume for each oxide, which the added thickness mostly repeats.", "note": "This is one small glass. Its step scatters from glass to glass by 0.6 to 1.2 V, depending on the layer, so only the mean of many is a prediction. A state's shares are as the DFT code divides it among the atoms, and another division would give other shares.", "zero_of_the_shifts": "The blank only adds HfO₂ to HfO₂, which should shift nothing, yet its vacuum step lies 0.26 ± 0.05 V from that of the stack with no layer, for an unknown cause. So the zero of these shifts is unsure by about that much, and those from the blank were mostly more negative than the measured ones.", "threshold_shift_of_all_cells_V": {"mean": -0.511, "standard_error": 0.065, "cells": 126, "mean_from_the_stack_with_no_layer": -0.248}, "r2SCAN": {"vacuum_step_hafnia_less_silica_eV": -0.366, "slab_gap_eV": 3.19, "highest_filled_state_shares": {"Si": 0.0, "O": 0.95, "Hf": 0.05, "Te": 0.0, "Sc": 0.01}, "lowest_empty_state_shares": {"Si": 0.01, "O": 0.41, "Hf": 0.04, "Te": 0.48, "Sc": 0.06}, "threshold_shift_V": -1.235, "largest_force_left_eV_per_angstrom": 0.049, "dopants": {"Sc": {"effective_coordination_number": 4.59, "oxygen_bond_angstrom": 2.069, "share_of_its_oxygens_on_Si": 0.18, "share_of_its_oxygens_on_Hf": 0.71}, "Te": {"effective_coordination_number": 3.1, "oxygen_bond_angstrom": 1.912, "share_of_its_oxygens_on_Si": 0.23, "share_of_its_oxygens_on_Hf": 0.62}}, "Si_O_Si_bridges": 45, "oxygens_on_one_Si": 6, "O_O_bonds": 0}, "structure_from_the_learned_potentials": {"cell_angstrom": [10.5, 10.5, 29.0], "elements": "Si Si Si Si O Si O O O O O O O O Si O Si O O O O Si Si O Si O Si Si O Si O Si O O Si O O Si Si O Si O O O Si O Si O O O O O O O O Si O O O Si O O O O O O Si O O O Si O O O O Hf Hf Hf O O Hf O Hf O Hf O O Hf O O Hf Hf O O Hf Hf O O Hf Hf O O O O Hf O O Hf O Hf O O Hf O O O O O O O Hf O O O O Hf Hf O O O O O Hf Hf O O O O O O O O Hf Hf O O Te O O Sc O Sc Sc O O O Te Te O O Sc O Te O O O", "tags": "1011010101001010100110011001000000101001000111001101111100101101010111101222222221111221111221211111112211122121212122121112112122111222121222221111111111111111111111", "positions_angstrom": [[5.056, 9.937, 11.647], [0.029, 0.477, 6.037], [2.857, 2.981, 11.328], [1.315, 1.232, 9.689], [0.359, 4.674, 5.398], [7.206, 2.585, 10.799], [9.82, 3.483, 7.42], [7.818, 1.122, 11.205], [0.684, 6.24, 7.608], [6.608, 9.352, 11.545], [0.181, 1.954, 5.386], [3.672, 9.9, 7.689], [10.2, 7.502, 9.905], [10.15, 7.222, 5.409], [4.811, 3.767, 9.293], [7.643, 7.976, 5.487], [10.308, 6.164, 8.966], [6.54, 6.491, 7.285], [8.519, 3.264, 5.117], [4.637, 10.231, 10.093], [1.279, 8.178, 11.921], [5.299, 6.483, 8.297], [2.772, 0.63, 7.088], [1.106, 2.652, 14.97], [8.004, 10.008, 11.018], [7.267, 3.893, 7.339], [9.726, 9.904, 8.558], [3.596, 5.245, 12.939], [4.418, 3.445, 7.788], [9.18, 8.419, 5.914], [9.658, 9.838, 5.238], [4.358, 3.107, 6.218], [4.987, 6.878, 5.206], [2.139, 1.494, 8.316], [0.222, 3.775, 10.878], [1.559, 10.446, 6.246], [3.982, 8.782, 12.165], [0.732, 6.16, 5.978], [6.57, 6.749, 5.697], [5.231, 7.988, 8.887], [3.713, 6.039, 5.869], [9.44, 8.628, 7.533], [3.912, 6.239, 7.473], [5.773, 2.654, 9.993], [4.072, 9.11, 9.069], [3.175, 6.296, 11.743], [8.556, 4.02, 8.294], [9.779, 0.637, 7.482], [5.009, 0.756, 12.557], [9.645, 6.648, 12.396], [2.232, 6.563, 5.476], [0.211, 2.385, 10.018], [5.443, 5.28, 9.392], [9.261, 9.223, 11.762], [8.21, 3.282, 9.695], [10.216, 7.892, 11.513], [7.074, 5.351, 5.046], [8.817, 5.601, 8.617], [9.463, 3.947, 11.873], [9.993, 3.36, 5.809], [0.479, 5.03, 9.916], [2.414, 1.429, 10.939], [3.708, 4.437, 5.521], [0.529, 10.285, 9.532], [3.584, 1.677, 6.129], [1.486, 3.64, 11.876], [7.146, 3.866, 5.715], [3.352, 3.698, 9.986], [2.872, 8.285, 9.843], [8.376, 9.865, 9.447], [2.818, 7.869, 11.431], [5.812, 2.971, 5.484], [1.264, 10.314, 15.57], [0.755, 6.679, 23.901], [7.758, 6.679, 23.894], [4.258, 0.06, 22.423], [6.007, 2.725, 23.524], [7.757, 0.062, 22.425], [6.007, 4.195, 22.131], [9.51, 6.724, 21.938], [9.506, 2.724, 23.53], [2.583, 8.977, 18.455], [6.184, 6.947, 19.932], [7.584, 5.53, 20.335], [9.301, 9.116, 19.841], [6.008, 6.723, 21.938], [9.508, 4.195, 22.14], [4.42, 4.717, 18.438], [7.58, 2.913, 19.765], [2.464, 5.176, 14.065], [5.008, 2.069, 16.718], [7.758, 5.31, 22.421], [7.753, 3.872, 23.951], [0.416, 7.785, 19.546], [0.758, 5.312, 22.426], [0.264, 6.112, 17.929], [1.146, 1.22, 18.119], [7.641, 8.136, 19.076], [2.522, 4.048, 15.707], [2.979, 1.773, 19.31], [8.738, 6.134, 17.273], [5.927, 3.584, 17.552], [2.504, 1.476, 21.941], [2.506, 9.448, 22.14], [0.94, 9.557, 17.444], [6.156, 5.931, 18.222], [6.276, 0.721, 17.939], [0.755, 0.062, 22.427], [6.009, 1.472, 21.941], [7.952, 4.471, 18.548], [2.504, 6.726, 21.943], [9.891, 4.677, 19.03], [4.257, 5.311, 22.422], [8.628, 2.905, 17.159], [4.259, 6.677, 23.896], [7.909, 9.326, 16.136], [9.506, 9.447, 22.135], [4.258, 3.87, 23.949], [4.544, 8.199, 19.838], [6.008, 9.444, 22.134], [6.295, 1.533, 19.86], [7.782, 0.057, 20.347], [6.389, 1.55, 15.293], [0.757, 1.43, 23.901], [0.758, 4.74, 16.466], [7.398, 7.658, 16.969], [2.507, 2.724, 23.527], [8.721, 4.63, 14.35], [7.756, 9.121, 23.951], [0.754, 9.122, 23.952], [0.427, 0.068, 20.314], [3.195, 3.298, 17.54], [2.649, 7.434, 19.835], [2.506, 7.974, 23.528], [4.258, 9.119, 23.95], [0.757, 3.872, 23.954], [4.019, 5.518, 16.384], [7.757, 1.429, 23.9], [2.337, 5.967, 18.602], [4.256, 1.428, 23.895], [2.507, 4.197, 22.137], [9.507, 1.475, 21.944], [6.008, 7.973, 23.524], [9.506, 7.973, 23.524], [5.313, 8.217, 16.999], [0.483, 7.803, 16.81], [8.266, 5.216, 12.68], [3.691, 0.782, 17.594], [4.313, 0.381, 20.151], [7.894, 0.725, 16.51], [4.066, 2.77, 15.023], [4.564, 9.613, 18.346], [9.721, 3.571, 15.741], [4.971, 5.697, 13.653], [9.564, 10.057, 18.13], [9.376, 1.388, 15.058], [10.371, 1.808, 19.469], [4.773, 6.953, 15.321], [3.92, 3.617, 12.432], [6.611, 6.643, 15.367], [5.509, 2.314, 13.607], [1.332, 2.801, 20.087], [0.542, 0.96, 14.311], [4.355, 5.682, 20.253], [4.566, 2.943, 19.653], [6.922, 3.298, 12.249]]}, "structure_after_r2SCAN": {"cell_angstrom": [10.5, 10.5, 29.0], "elements": "Si Si Si Si O Si O O O O O O O O Si O Si O O O O Si Si O Si O Si Si O Si O Si O O Si O O Si Si O Si O O O Si O Si O O O O O O O O Si O O O Si O O O O O O Si O O O Si O O O O Hf Hf Hf O O Hf O Hf O Hf O O Hf O O Hf Hf O O Hf Hf O O Hf Hf O O O O Hf O O Hf O Hf O O Hf O O O O O O O Hf O O O O Hf Hf O O O O O Hf Hf O O O O O O O O Hf Hf O O Te O O Sc O Sc Sc O O O Te Te O O Sc O Te O O O", "tags": "1011010101001010100110011001000000101001000111001101111100101101010111101222222221111221111221211111112211122121212122121112112122111222121222221111111111111111111111", "positions_angstrom": [[5.094, 9.985, 11.634], [0.029, 0.477, 6.037], [2.895, 3.019, 11.318], [1.336, 1.24, 9.704], [0.359, 4.674, 5.398], [7.234, 2.599, 10.783], [9.82, 3.483, 7.42], [7.845, 1.139, 11.196], [0.684, 6.24, 7.608], [6.637, 9.375, 11.554], [0.181, 1.954, 5.386], [3.672, 9.9, 7.689], [10.219, 7.509, 9.898], [10.15, 7.222, 5.409], [4.824, 3.773, 9.288], [7.643, 7.976, 5.487], [10.312, 6.163, 8.971], [6.54, 6.491, 7.285], [8.519, 3.264, 5.117], [4.701, 10.259, 10.066], [1.324, 8.214, 11.903], [5.299, 6.483, 8.297], [2.772, 0.63, 7.088], [1.362, 2.75, 14.894], [8.03, 10.024, 11.021], [7.267, 3.893, 7.339], [9.726, 9.904, 8.558], [3.742, 5.327, 12.856], [4.418, 3.445, 7.788], [9.18, 8.419, 5.914], [9.658, 9.838, 5.238], [4.358, 3.107, 6.218], [4.987, 6.878, 5.206], [2.139, 1.494, 8.316], [0.259, 3.793, 10.884], [1.559, 10.446, 6.246], [4.0, 8.85, 12.146], [0.732, 6.16, 5.978], [6.57, 6.749, 5.697], [5.242, 7.99, 8.88], [3.713, 6.039, 5.869], [9.44, 8.628, 7.533], [3.912, 6.239, 7.473], [5.801, 2.67, 9.975], [4.108, 9.136, 9.066], [3.261, 6.35, 11.652], [8.556, 4.02, 8.294], [9.779, 0.637, 7.482], [5.054, 0.81, 12.525], [9.715, 6.688, 12.402], [2.232, 6.563, 5.476], [0.239, 2.393, 10.038], [5.457, 5.284, 9.386], [9.304, 9.25, 11.741], [8.248, 3.267, 9.681], [10.264, 7.924, 11.503], [7.074, 5.351, 5.046], [8.817, 5.601, 8.617], [9.497, 3.994, 11.859], [9.993, 3.36, 5.809], [0.502, 5.032, 9.9], [2.45, 1.455, 10.941], [3.708, 4.437, 5.521], [0.533, 10.297, 9.528], [3.584, 1.677, 6.129], [1.525, 3.667, 11.878], [7.146, 3.866, 5.715], [3.356, 3.716, 9.955], [2.888, 8.351, 9.827], [8.377, 9.872, 9.442], [2.861, 7.917, 11.408], [5.812, 2.971, 5.484], [1.501, 10.425, 15.413], [1.015, 6.88, 23.763], [8.018, 6.879, 23.756], [4.518, 0.261, 22.285], [6.267, 2.925, 23.386], [8.017, 0.262, 22.287], [6.267, 4.396, 21.993], [9.77, 6.924, 21.8], [9.766, 2.925, 23.392], [2.819, 9.143, 18.291], [6.417, 7.139, 19.802], [7.826, 5.725, 20.177], [9.524, 9.308, 19.704], [6.269, 6.923, 21.8], [9.768, 4.396, 22.002], [4.669, 4.91, 18.314], [7.816, 3.087, 19.638], [2.622, 5.306, 13.991], [5.257, 2.243, 16.638], [8.018, 5.51, 22.282], [8.013, 4.073, 23.813], [0.662, 7.978, 19.427], [1.018, 5.512, 22.288], [0.49, 6.257, 17.795], [1.39, 1.394, 17.974], [7.859, 8.327, 18.91], [2.737, 4.189, 15.637], [3.223, 1.942, 19.198], [8.958, 6.277, 17.127], [6.185, 3.786, 17.417], [2.764, 1.676, 21.803], [2.766, 9.649, 22.002], [1.164, 9.714, 17.303], [6.377, 6.153, 18.067], [6.515, 0.881, 17.814], [1.015, 0.263, 22.288], [6.269, 1.673, 21.802], [8.173, 4.639, 18.428], [2.764, 6.927, 21.804], [10.116, 4.832, 18.894], [4.517, 5.511, 22.284], [8.861, 3.009, 17.059], [4.519, 6.878, 23.758], [8.129, 9.448, 16.009], [9.766, 9.647, 21.996], [4.518, 4.07, 23.811], [4.768, 8.37, 19.675], [6.268, 9.645, 21.996], [6.539, 1.706, 19.739], [8.035, 0.237, 20.206], [6.593, 1.675, 15.189], [1.017, 1.63, 23.763], [0.963, 4.856, 16.369], [7.61, 7.774, 16.823], [2.767, 2.924, 23.388], [8.859, 4.715, 14.33], [8.016, 9.321, 23.813], [1.014, 9.322, 23.814], [0.674, 0.257, 20.164], [3.436, 3.477, 17.453], [2.853, 7.63, 19.699], [2.766, 8.175, 23.39], [4.518, 9.32, 23.812], [1.018, 4.073, 23.816], [4.226, 5.689, 16.264], [8.018, 1.63, 23.762], [2.558, 6.143, 18.488], [4.516, 1.628, 23.757], [2.767, 4.397, 21.999], [9.767, 1.676, 21.806], [6.268, 8.173, 23.386], [9.766, 8.174, 23.386], [5.502, 8.371, 16.799], [0.68, 7.959, 16.694], [8.347, 5.286, 12.69], [3.922, 0.957, 17.474], [4.562, 0.552, 20.015], [8.122, 0.838, 16.407], [4.267, 2.914, 14.955], [4.788, 9.778, 18.196], [9.952, 3.649, 15.655], [5.137, 5.783, 13.515], [9.798, 10.232, 17.988], [9.63, 1.496, 14.966], [10.622, 1.992, 19.32], [4.97, 7.113, 15.186], [3.99, 3.679, 12.368], [6.801, 6.786, 15.196], [5.632, 2.384, 13.553], [1.574, 2.984, 19.94], [0.78, 1.097, 14.196], [4.622, 5.851, 20.118], [4.83, 3.101, 19.5], [6.979, 3.347, 12.206]]}, "run_times": ["melt and quench of 2 cells with the learned potential PET-MAD, 64 runs (166 atoms): 2,055 to 4,814 s each on 4 vCPUs (AMD EPYC, Intel Xeon).", "r²SCAN relaxation, 128 runs (166 atoms): 116 to 928 s each on 16 vCPUs (AMD EPYC, Intel Xeon).", "HSE06 single point, 4 runs (166 atoms): 445 to 542 s each on 16 vCPUs (AMD EPYC)."]}